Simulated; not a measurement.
{"formula": "ZnSnSbAs", "space_group": "Cc", "property": "point defect", "of": {"defect": "As vacancy"}, "method": {"name": "DD-RSH-CAM supercell at one k-point, with the atoms held where r²SCAN+rVV10 left them after a search in PBEsol, and corrected for its size", "program": "VASP 6.6.1, with our DFT code for the band gap and the permittivities, our DFT code for the step to the valence-band top, and pydefect 0.10.1 for the correction", "known_error": "Seven anion vacancies' levels were 0.2 eV from measured ones on average. Any check of this hybrid's levels against measurement, here or in the notes, used r²SCAN's step from the supercell's highest filled level to the valence-band top. None was repeated with the hybrid's own step, which is used here. That step is calculated in our DFT code, and is taken to be the same in VASP."}, "notes": ["Those differ slightly, which adds to the error of any difference between the runs, and can by itself fail a check.", "Charges from +3 to −1 were calculated, in a supercell of 48 atoms whose images lie 11.3 Å apart. There, at one mean-value k-point, away from Γ, VASP relaxed twelve defect structures with PBEsol, and then, with r²SCAN+rVV10, the best at each charge that the defect held. A relaxation stops, often at its first step in the second functional, once it is predicted to gain under 4 meV more in the first or 8 meV in the second, and that gain is counted. One that runs out of steps may have up to 50 meV left. The size correction (after Kumagai and Oba) uses a static permittivity of 14.4 to 17.0 by axis, from our DFT code's perturbation theory with r²SCAN. That functional gives this crystal a direct gap of only 0.19 eV, so the permittivity is a rough one, from a coarse k-mesh that avoids the points of high symmetry.", "The remaining notes are on the crystal's structure and ground state.", "The ground state's two gaps alone don't show whether spin–orbit coupling has inverted the bands.", "With spin–orbit coupling a gap in r²SCAN+rVV10 is usually too narrow, unless the bands are inverted, so it needn't be nearer the real one than the gap without."], "caution": "Some of these results are doubtful; see the notes after them.", "values": {"host_band_gap_eV": 0.59, "stable_charges": [0, -1], "transition_levels": [{"charges": "0/-1", "above_valence_band_eV": null, "below_conduction_band_eV": null}]}, "structure": {"cell": {"a": 8.575, "b": 8.574, "c": 7.418, "beta": 125.18}, "sites": [["Zn", "4a", 0, 0.1393, 0], ["Sn", "4a", 0.025, 0.3851, 0.5], ["Sb", "4a", 0.1249, 0.1114, 0.7507], ["As", "4a", 0.1498, 0.3632, 0.2494]], "relaxed_in": "r²SCAN+rVV10", "starting_structure": "a calculated one from the Open Quantum Materials Database"}, "ground_state": {"method": "r²SCAN+rVV10", "program": "our DFT code", "energy_above_hull_meV_per_atom": 12, "magnetic_order": "none"}, "notes_on_the_results": {"notes": ["VASP then ran DD-RSH-CAM on three of the defect's structures and on the perfect cell, with the atoms held. Those are the states that were stable in r²SCAN or might become so, and the hybrid hasn't tested any other charge. The valence-band top is the perfect cell's highest level, moved by DD-RSH-CAM's own step from its k-point to the true top, and the gap of 0.6 eV is DD-RSH-CAM's by our DFT code. These values leave out spin–orbit coupling, which narrows the ground state's gap by 0.11 eV. The step from the perfect cell's highest filled level to the valence-band top is 0.62 eV, by two DD-RSH-CAM runs in our DFT code on r²SCAN+rVV10's structures: the perfect supercell at its one k-point, and the crystal's own cell on a k-mesh. Having only one k-point shifts that level, usually downwards through the exact exchange, and counting the step from it cancels that error. DD-RSH-CAM's share of exact exchange falls from 100% at short range to 6% at long range, which is the inverse of the crystal's electronic permittivity, and is half way between at 0.4 Å.", "A carrier that is widely spread in r²SCAN isn't shown to be localised in the hybrid. In so small a cell its exchange with itself and the size correction then make its level too deep, so that isn't settled. In our tests such acceptors came out 0.15 to 0.35 eV deeper than measured.", "As the Fermi level rises through the gap, the defect's charge goes from 0 to −1. (0/−1) isn't settled, and came out 0.09 eV above the valence-band top and 0.49 eV below the conduction-band bottom. No positive state was found to be stable in the gap (though the crossing (+1/0) lies only 0.13 eV inside the valence band).", "Counting from the valence-band top, the study from r²SCAN+rVV10's energies, in HSE06's gap of 0.5 eV, has (0/−1) shallow, about 0.015 eV from the valence-band top by a hydrogen-like model.", "At a charge of 0, with one unpaired electron and 60% of the atoms' spin on two Sn, one Sb and one As, its 2 nearest Zn (at first 2.46 Å away) move about 0.45 Å outwards, and its 2 nearest Sn (at first 2.63 Å away) move about 0.45 Å inwards. At a charge of −1, its 2 nearest Zn (at first 2.46 Å away) move by 0.3 to 0.5 Å outwards, and its 2 nearest Sn (at first 2.63 Å away) move about 0.55 Å inwards.", "The remaining notes are on the crystal's structure and ground state.", "In r²SCAN+rVV10, a gap as narrow as this crystal's is often half the real one, or less."]}, "run_times": {"this_property": ["Our DFT code, r²SCAN DFPT permittivity and Born charges with their ground state (8 atoms, 180 k-points, 891-point k-mesh for the density and further k-points of its own for the field's response): 3.6 min on 16 vCPUs (AMD EPYC).", "Our DFT code, RPA@r²SCAN dielectric matrix at one q-point with its ground state (8 atoms, 4 k-points, 930 empty bands, 150 eV screening cutoff): 33 s on 16 vCPUs (AMD EPYC).", "Our DFT code, DD-RSH-CAM single point (8 atoms, 75 k-points): 2.1 min on 16 vCPUs (AMD EPYC).", "Our DFT code, DD-RSH-CAM's screened stand-in single point with band energies, 2 runs (8 atoms, 75 k-points): 2.6 min (bands at 3 k-points) and 3.6 min (bands at 5 k-points) on 16 vCPUs (AMD EPYC).", "Our DFT code, r²SCAN single point, 2 runs (8 atoms): 11 s (45 k-points) and 29 s (180 k-points) on 4 vCPUs (AMD EPYC).", "Our DFT code, r²SCAN single point with band energies (8 atoms, 5×5×5 k-mesh, bands at 194 k-points): 17 s on 16 vCPUs (AMD EPYC).", "Our DFT code, r²SCAN single point with band energies, 2 runs (8 atoms, 5×5×5 k-mesh): 19 s (bands at 5 k-points) and 26 s (bands at 20 k-points) on 4 vCPUs (AMD EPYC).", "Our DFT code, HSE06 single point with band energies, 2 runs (8 atoms, 75 k-points): 2.2 min (bands at 3 k-points) and 3.0 min (bands at 5 k-points) on 16 vCPUs (AMD EPYC).", "Our DFT code, r²SCAN single point with band energies (8 atoms, 75 k-points, bands at 4 k-points): 13 s on 4 vCPUs (AMD EPYC).", "Our DFT code, r²SCAN DFPT permittivity and Born charges with their ground state (8 atoms, 36 k-points): 1.9 min on 16 vCPUs (AMD EPYC).", "Our DFT code, r²SCAN DFPT Γ-point phonons with their ground state (8 atoms, 36 k-points): 28 s on 16 vCPUs (AMD EPYC).", "pydefect, finite-size charge corrections, 13 runs: 2 to 3 s each on 4 vCPUs, summing to 27 s.", "Our DFT code, DD-RSH-CAM single point of the perfect supercell for the step to the valence-band top (48 atoms, 1 k-point): 20 s on 16 vCPUs (Intel Xeon).", "Our DFT code, DD-RSH-CAM single point with band edges for the step to the valence-band top (8 atoms, 100 k-points): 21 s on 16 vCPUs (Intel Xeon).", "Its runs, timed or not, include those on the perfect crystal, and the semilocal search for the defect's structures."]}}